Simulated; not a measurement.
{"what": "Decomposition of CHCCHCCO in the gas", "formula": "C5H2O", "about": "The first step by which one uncharged molecule falls into two, in the gas, which competes with atomic layer deposition. Routes of several steps, chains of radicals, reactions between molecules and those on surfaces weren't searched, and any of them can be far faster. The molecule is a precursor, a co-reactant or a possible by-product of a cycle that deposits a conductor, and may never have been made. Formulas show which atoms are joined, and no multiple bonds.", "method": {"program": "The DFT code, in Gaussian basis sets, with all electrons and scalar relativity (X2C), but for the values that are marked as in plane waves.", "search": "The learned potential OrbMol-v2 searched each species' shapes, conformers and spins. It also ranked the breaking of every bond outside a ring, and the usual eliminations, in which an atom or group moves through a ring of up to six to another that then leaves. It sought the saddles of up to six with low products. DFT followed the loss of each ligand from a metal, and what the potential found likeliest of the rest. Retro-ene steps, those that break two bonds of a ring, and most within one alkyl group weren't searched.", "structures": "The lowest few forms of each low spin, and the saddles, were relaxed in PBE0-D3(BJ), which also gave the harmonic vibrations. That used x2c-TZVPPall on C and H, and the energies' basis on other atoms.", "energies": "Single points on those structures, each with a search for lower electronic states, in x2c-TZVPPall (quadruple zeta from K on) with added diffuse functions, and with no counterpoise correction. Open shells are unrestricted, and so is a singlet where that lowers it. Each species has the spin that is lowest in ωB97M-V, which is the main method, and a saddle has the molecule's. ωB97M(2) is a double hybrid, which can fail badly for a partly filled d shell.", "CCSD(T)": "On restricted Hartree–Fock orbitals, in x2c-TZVPPall, plus MP2's change on going to x2c-QZVPPall with added diffuse functions. Hf to Hg instead have cc-pwCVTZ-PP and cc-pwCVQZ-PP, with core potentials. The valence is correlated, with any shells just under it. It isn't extrapolated to a complete basis.", "plane_waves": "Four functionals that are used on metals' surfaces are shown for comparison, and enter no rate. They are PAW single points on the same structures and spins, with 10 Å or more between periodic images, and cutoffs centred on 510 or 570 eV. RPBE has no dispersion, and optB88-vdW is close kin to rev-vdW-DF2, so their agreement shows little.", "thermal_terms": "An ideal gas of rigid rotors with unscaled harmonic vibrations, in one conformer. The entropy of modes under about 100 cm⁻¹ is damped by Grimme's formula. All the methods share these terms, and the spin–orbit shift.", "charges_and_bond_orders": "Intrinsic charges come from the DFT code's own form of intrinsic atomic orbitals, and bond orders are Wiberg–Mayer indices in similar orbitals.", "rates": "A channel with a saddle has transition-state theory's rate, with no tunnelling. One without is a rough ceiling, as no path was calculated: the equilibrium constant, times the rate at which its products would rejoin at every collision of hard spheres 5 Å across. That ceiling and kT/h cap every channel. A barrier to rejoining, a change of spin or the need to line up can make the real rate lower by powers of ten. Each is then slowed to 100 Pa of N2 by Lindemann and Hinshelwood's formula, with strong collisions and harmonic states. They're forward rates alone, and an error of 10 kJ/mol changes one 8-fold at 300 °C. The shared entropies' error can be tenfold too, and isn't in the spread."}, "check_against_measurements": "On 36 measured main-group bond enthalpies (nearly all to H, halogens or alkyls, and none of them to Ga or In), ωB97M-V is off by a mean of 10 kJ/mol (3.1%), and passes the marks that were set beforehand. Against 5 measured rates of silanes' and aluminium alkyls' eliminations at high pressure, the rates were off by a mean factor of 18.1 in ωB97M-V, 19.8 in PBE0-D3(BJ) and 86.0 in r²SCAN-D4. As free-energy barriers, in ωB97M-V, 8 differences between them of over 0.2 eV (0.68 on average) were 29% off, and 100% had the right sign. So ωB97M-V missed our pass mark (tenfold, with differences under 50% off and 85% right in sign). No transition metal's rate was checked, nor the slowing at low pressure.", "searched": {"starts_of_the_molecule": 32, "channels_ranked_by_the_learned_potential": 7, "saddles_sought": 0, "saddles_that_it_found": 0}, "doubts": ["A molecule with a ring or a multiple bond often falls apart fastest by a shift of hydrogen, a retro-ene step or its ring's opening, which the total lacks.", "Some of these results are doubtful; see the notes after them."], "channels": [{"reaction": "CHCCHCCO → CHCCCCO + H", "how": "a covalent bond breaks", "products_less_the_molecule": {"enthalpy_at_298_K_kJ_per_mol": {"ωB97M-V": 346.3, "PBE0-D3(BJ)": 320.2, "r²SCAN-D4": 309.8, "ωB97M(2)": 347.8, "CCSD(T)": 352.3}, "agreement": "They agree on its sign, and span 42 kJ/mol, or 12% of ωB97M-V's.", "the_same_in_plane_waves": {"rev-vdW-DF2": 320.3, "r²SCAN+rVV10": 310.7, "optB88-vdW": 317.7, "RPBE": 301.2}, "spin–orbit_shift_within_those_kJ_per_mol (only degenerate radicals' and atoms' first-order lowering)": -0.3, "PBE0-D3(BJ)_entropy_at_298_K_and_1_bar_J_per_mol_K": 113}, "ceiling_on_the_forward_rate_at_300_°C": {"log10_per_s_in_100_Pa_of_N2": {"ωB97M-V": -15.0, "PBE0-D3(BJ)": -12.6, "r²SCAN-D4": -11.6, "ωB97M(2)": -15.1, "CCSD(T)": -15.5}, "in_ωB97M-V": {"at_high_pressure": {"log10_per_s": -15.0, "Arrhenius_energy_kJ_per_mol": 349, "log10_of_the_prefactor_per_s": 16.9}, "log10_of_the_share_of_10_Pa_of_this_reactant_that_this_step_alone_would_split_at_equilibrium": -10.8}}}, {"reaction": "CHCCHCCO → CHCCHC + CO", "how": "a covalent bond breaks", "products_less_the_molecule": {"enthalpy_at_298_K_kJ_per_mol": {"ωB97M-V": 378.8, "PBE0-D3(BJ)": 416.4, "r²SCAN-D4": 410.2, "ωB97M(2)": 393.6, "CCSD(T)": 378.1}, "agreement": "They agree on its sign, and span 38 kJ/mol, or 10% of ωB97M-V's.", "the_same_in_plane_waves": {"rev-vdW-DF2": 424.2, "r²SCAN+rVV10": 409.9, "optB88-vdW": 414.3, "RPBE": 397.7}, "PBE0-D3(BJ)_entropy_at_298_K_and_1_bar_J_per_mol_K": 163}, "spin": "Reaching the products' lowest spins needs a change of spin, whose crossing wasn't calculated.", "ceiling_on_the_forward_rate_at_300_°C": {"log10_per_s_in_100_Pa_of_N2": {"ωB97M-V": -16.0, "PBE0-D3(BJ)": -19.4, "r²SCAN-D4": -18.8, "ωB97M(2)": -17.3, "CCSD(T)": -16.0}, "in_ωB97M-V": {"at_high_pressure": {"log10_per_s": -16.0, "Arrhenius_energy_kJ_per_mol": 379, "log10_of_the_prefactor_per_s": 18.6}, "log10_of_the_share_of_10_Pa_of_this_reactant_that_this_step_alone_would_split_at_equilibrium": -10.9}}}], "these_channels_together": {"conditions": "10 Pa of the vapour in 100 Pa of N2. In ωB97M-V at 300 °C the fastest is CHCCHCCO → CHCCCCO + H, which has only a ceiling. It's for single molecules, with no oligomer counted.", "fastest_of_them_at_300_°C": "the same in every method", "log10_of_the_ceiling_on_the_forward_rate_per_s": {"100 °C": {"ωB97M-V": -31.9, "PBE0-D3(BJ)": -28.3, "r²SCAN-D4": -26.8, "ωB97M(2)": -32.2, "CCSD(T)": -32.8}, "200 °C": {"ωB97M-V": -21.7, "PBE0-D3(BJ)": -18.8, "r²SCAN-D4": -17.6, "ωB97M(2)": -21.8, "CCSD(T)": -22.3}, "300 °C": {"ωB97M-V": -14.9, "PBE0-D3(BJ)": -12.6, "r²SCAN-D4": -11.6, "ωB97M(2)": -15.1, "CCSD(T)": -15.4}, "400 °C": {"ωB97M-V": -10.2, "PBE0-D3(BJ)": -8.2, "r²SCAN-D4": -7.4, "ωB97M(2)": -10.3, "CCSD(T)": -10.5}}, "spread_across_methods_in_powers_of_ten": {"100 °C": 5.9, "200 °C": 4.6, "300 °C": 3.7, "400 °C": 3.1}, "°C_at_which_the_ceiling_on_the_forward_rate_reaches_0.01_per_s": {"ωB97M-V": 695, "PBE0-D3(BJ)": 625, "r²SCAN-D4": 600, "ωB97M(2)": 700, "CCSD(T)": 705}, "°C_at_which_CHCCHCCO → CHCCCCO + H_alone_would_split_1%_of_10_Pa_of_its_reactant_at_equilibrium": {"ωB97M-V": "over 800", "PBE0-D3(BJ)": "over 800", "r²SCAN-D4": "over 800", "ωB97M(2)": "over 800", "CCSD(T)": "over 800"}}, "species": [{"species": "CHCCHCCO", "spin_in_ωB97M-V": "singlet", "in_PBE0-D3(BJ)": {"bond_lengths_Å": {"C–H": [1.06, 1.09], "C–C": [1.2, 1.29, 1.33, 1.41], "C–O": [1.16]}, "dipole_moment_D": 2.83, "highest_filled_level_eV": -7.06, "orbital_gap_eV": 3.88, "zero_point_energy_kJ_per_mol": 125.5, "entropy_at_298_K_J_per_mol_K": 319, "atoms_Å": "C 0.000 0.000 0.000; H 0.601 0.123 -0.869; C -0.662 -0.146 0.995; C -1.487 -0.299 2.129; H -2.541 -0.068 1.967; C -1.042 -0.695 3.321; C -1.388 -0.956 4.538; O -1.512 -1.232 5.660"}}, {"species": "CHCCCCO", "spin_in_ωB97M-V": "doublet", "in_PBE0-D3(BJ)": {"bond_lengths_Å": {"C–H": [1.06], "C–C": [1.22, 1.26, 1.29, 1.32], "C–O": [1.17]}, "atoms_Å": "C 0.000 0.000 0.000; H 0.338 -0.704 0.722; C -0.387 0.810 -0.831; C -0.808 1.684 -1.728; C -1.204 2.518 -2.582; C -1.614 3.370 -3.456; O -1.983 4.142 -4.248"}}, {"species": "H", "spin_in_ωB97M-V": "doublet"}, {"species": "CHCCHC", "spin_in_ωB97M-V": "triplet", "in_PBE0-D3(BJ)": {"bond_lengths_Å": {"C–C": [1.22, 1.39, 1.4], "C–H": [1.06, 1.09]}, "atoms_Å": "C 0.000 0.000 0.000; C -1.163 0.168 0.767; H -1.249 -0.281 1.762; C -2.322 0.665 0.194; C -3.322 1.113 -0.332; H -4.191 1.514 -0.799"}}, {"species": "CO", "spin_in_ωB97M-V": "singlet", "in_PBE0-D3(BJ)": {"bond_lengths_Å": {"C–O": [1.12]}, "atoms_Å": "C 0.000 0.000 0.000; O -1.112 0.001 -0.160"}}], "relaxed_again_in_plane_waves": {"method": "From the same search, relaxed in rev-vdW-DF2 with the spin held, and with vibrations by finite differences. Its entropy is harmonic, at 1 bar, with softer modes raised to 50 cm⁻¹.", "species": [{"species": "CHCCHCCO", "in_rev-vdW-DF2": {"spin": "singlet", "entropy_at_298_K_J_per_mol_K": 323, "wavenumbers_cm⁻¹_(imaginary_as_negative)": "98 129 238 326 490 520 600 612 653 862 913 1071 1293 1672 2107 2146 2968 3378"}}]}, "notes_on_the_results": {"doubts": ["The DFT code warned of CHCCHC in CCSD(T) (reference not lowest), so that method's value is less sure.", "In PBE0-D3(BJ), CHCCHC has a rearranged form, with 1 C–H bond broken and 1 C–H bond formed, that is about 388 kJ/mol lower. The values are for the intact form."]}, "run_times": ["search over shapes, conformers and spins, with the learned potential OrbMol-v2, 4 runs (2 to 8 atoms): 9 to 22 s each on 4 vCPUs (Intel Xeon).", "rev-vdW-DF2 relaxations and vibrations in plane waves, in the DFT code (8 atoms): 2,049 s on 8 vCPUs (Intel Xeon).", "single points in four functionals in plane waves, in the DFT code, in which at least one calculation stopped for want of memory (8 atoms): 100 s on 8 vCPUs (Intel Xeon).", "single points in four functionals in plane waves, in the DFT code (8 atoms): 221 s on 16 vCPUs (Intel Xeon).", "PBE0-D3(BJ) relaxations and vibrations, in the DFT code, 5 runs (1 to 8 atoms): 3 to 192 s each on 4 vCPUs (AMD EPYC).", "single points in four functionals, with PBE0's charges and bond orders, in the DFT code, 5 runs (1 to 8 atoms): 4 to 84 s each on 4 vCPUs (AMD EPYC).", "survey of the ways to fall apart, with the learned potential OrbMol-v2 (8 atoms): 29 s on 4 vCPUs (AMD EPYC).", "CCSD(T) in a triple-zeta basis, and MP2 in a quadruple-zeta one, in the DFT code, 4 runs (6 to 8 atoms): 30 to 259 s each on 8 vCPUs (AMD EPYC, Intel Xeon).", "single points in four functionals in plane waves, in the DFT code, 5 runs (1 to 8 atoms): 57 to 348 s each on 8 vCPUs (AMD EPYC, Intel Xeon).", "CCSD(T) in a triple-zeta basis, and MP2 in a quadruple-zeta one, in the DFT code, 2 runs (1 to 2 atoms): 2 to 4 s each on 4 vCPUs (AMD EPYC)."]}